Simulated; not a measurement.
{"formula": "Bi3Sb2", "space_group": "Cm", "property": "electric field gradients and quadrupole couplings", "method": {"name": "r²SCAN+rVV10", "program": "dft", "known_error": "These runs use's own PAW data, which differ from the ground state's."}, "notes": ["Spin–orbit coupling is left out, which can move the gradients at and beside Bi and Sb. In our tests it moved some heavy elements' by next to nothing, and Bi's in Bi₂Se₃ by over half."], "caution": "Some of these results are doubtful; see the notes after them.", "structure": {"cell": {"a": 7.698, "b": 22.258, "c": 4.692, "beta": 123.08}, "sites": [["Bi", "2a", 0, 0, 0], ["Bi", "2a", 0.4739, 0, 0.4061], ["Bi", "4b", 0.0038, 0.1992, -0.0019], ["Bi", "4b", 0.004, 0.3973, -0.0033], ["Sb", "4b", 0.4679, 0.3999, 0.3966], ["Sb", "4b", 0.4686, 0.2012, 0.396]], "relaxed_in": "r²SCAN+rVV10", "starting_structure": "a guess, made by putting other elements into another crystal's structure, and relaxing or resizing it with learned potentials"}, "values": {"sites": {"Bi1": {"Vzz_1e21_V_per_m2": -14.5, "asymmetry": 0.33, "Vzz_axis": "at 86° to its shortest bond (to Sb)", "isotope": "209Bi", "quadrupole_coupling_size_MHz": 148, "highest_NQR_line_MHz": 24.4}, "Bi2": {"Vzz_1e21_V_per_m2": -8.21, "asymmetry": 0.72, "Vzz_axis": "at 76° to its shortest bond (to Bi)", "isotope": "209Bi", "quadrupole_coupling_size_MHz": 83.8, "highest_NQR_line_MHz": 13.4}, "Bi3": {"Vzz_1e21_V_per_m2": -5.17, "asymmetry": 0.32, "Vzz_axis": "at 53° to its shortest bond (to Sb)", "isotope": "209Bi", "quadrupole_coupling_size_MHz": 52.8, "highest_NQR_line_MHz": 8.73}, "Bi4": {"Vzz_1e21_V_per_m2": -7.0, "asymmetry": 0.73, "Vzz_axis": "at 69° to its shortest bond (to Sb)", "isotope": "209Bi", "quadrupole_coupling_size_MHz": 71.4, "highest_NQR_line_MHz": 11.4}, "Sb1": {"Vzz_1e21_V_per_m2": -5.86, "asymmetry": 0.04, "isotope": "121Sb", "quadrupole_coupling_size_MHz": 77.0, "highest_NQR_line_MHz": 23.1}, "Sb2": {"Vzz_1e21_V_per_m2": -5.74, "asymmetry": 0.12, "isotope": "121Sb", "quadrupole_coupling_size_MHz": 75.4, "highest_NQR_line_MHz": 22.6}}}, "ground_state": {"method": "r²SCAN+rVV10", "program": "dft", "energy_above_hull_meV_per_atom": null, "magnetic_order": "none"}, "notes_on_the_results": {"notes": ["The gradients are for atoms at rest. Vzz is the tensor's principal value of largest size. A coupling is the size of eQVzz/h, for the isotope's tabulated quadrupole moment Q (Stone, IAEA, INDC(NDS)-0833, 2021, and for Bi arXiv:2503.19488). A site's number counts its element's sites in the structure's order.", "By Löwdin's projections in the DFT code, Bi1's p orbital along the axis of Vzz holds 1.04 electrons, and the two across it 0.98 each on average; Bi2's p orbital along the axis of Vzz holds 1.10 electrons, and the two across it 1.04 each on average; Bi4's p orbital along the axis of Vzz holds 1.03 electrons, and the two across it 0.98 each on average. These counts move charge from anions to cations, so they compare only between sites with like neighbours, and to about 0.03 electron. In our tests an imbalance of under 0.2 electron followed the gradient poorly.", "At Sb1 and Sb2, a coarser mesh of k-points may change the gradient by up to a quarter, or by 0.04 × 10²¹ V/m² where it is small.", "The remaining notes are on the crystal's structure and ground state.", "The ground state's bands, in r²SCAN+rVV10, touch or overlap only slightly, and that functional can close a real gap.", "We don't give the energy above the hull, which is in doubt."]}, "run_times": {"this_property": ["r²SCAN+rVV10 single point with electric field gradients (10 atoms, 1,296 k-points): 96 s on 16 vCPUs (Intel Xeon).", "r²SCAN+rVV10 single point with electric field gradients on a coarser k-mesh as a check (10 atoms, 560 k-points): 2.4 min on 4 vCPUs (Intel Xeon).", "r²SCAN+rVV10 single point (10 atoms, 120 k-points): 23 s on 16 vCPUs (AMD EPYC).", "Together these used 41 vCPU-minutes."]}}